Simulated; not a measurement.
{"material": "amorphous Al₆₄Hf₃₆ oxide", "family": "amorphous high-κ oxides", "design": {"base": "Al", "second": "Hf", "second_percent": 36, "third": null, "third_percent": 0, "fourth": null, "fourth_percent": 0, "nitrogen": 0}, "nominal_atomic_percent": {"Al": 23.88, "Hf": 13.43, "O": 62.69}, "method": "One cell of this glass, which learned potentials quenched from the melt and DFT then relaxed. One cell's values scatter about the glass's. Springs kept the hot anions from pairing. So fast a quench leaves more disorder than a real glass has, and the composition may really crystallise or unmix. VASP then calculated the cells in r²SCAN+rVV10 at one k-point, without spin. A cell counts as relaxed if no force is over 0.15 eV/Å. A learned potential proposes how the ions follow a strain or a field, and directions in which it slides are pinned. That can leave one cell's modulus a fifth too high. The moduli are Voigt's averages, an upper bound. Neighbours are counted within 1.32 times the cation's usual distance to its three nearest anions, and their means are over the cations. The mean bond length averages each kind of bond's median. The formation energy is from the elements' crystals and molecules, whose runs had their own cutoff and k-meshes, with no correction. The electrons' responses are plain r²SCAN's. The spectrum is of independent electrons on a finer mesh, with the empty bands raised by HSE06's shift. Tauc's line is fitted where α is 30,000 to 200,000 per cm, and no gap is given where it ends well below the cells' lowest transitions. The index is at 633 nm, from ε∞ in a finite field, with that spectrum's dispersion.", "check_against_measurements": {"summary": "Against measurements on dense films and bulk glasses of oxides and oxynitrides, this method's mean error, and its root-mean-square error in a change, were: density 1% low and 5% (45 cases); Young's modulus 18% low and 21% (29 cases); index 1% high and 3% (34 cases); dielectric constant κ 3% low and 37% (76 cases); Tauc gap 13% low and 23% (31 cases, and 1 with no value). Over amorphous materials of all sorts, they were 1% high and 2% for 50 bond lengths, and 1% high and 13% for 53 coordination numbers. No formation energy or thermal conductivity was compared.", "properties": {"density": {"bar": "met", "least_change_taken_as_resolved": "12%"}, "Young's modulus": {"bar": "missed, with an error in a change of 21% (23% among films), against a bar of 11% and 64% for predicting no change", "least_change_taken_as_resolved": "26%"}, "refractive index": {"bar": "missed, with an error in a change of 4.1% among films, against a bar of 3.5% and 19% for predicting no change", "least_change_taken_as_resolved": "7%"}, "dielectric constant κ": {"bar": "missed, with an error in a change of 37% (45% among films), against a bar of 15% and 90% for predicting no change", "least_change_taken_as_resolved": "57%"}, "Tauc gap": {"bar": "missed, with an error in a change of 23%, against a bar of 9% and 39% for predicting no change", "least_change_taken_as_resolved": "26%"}, "mean bond length": {"bar": "missed, with an error in a change of 2.7% among films, against a bar of 2% and 22% for predicting no change", "least_change_taken_as_resolved": "4%"}, "mean coordination number": {"bar": "missed, with an error in a change of 13% (15% among films), against a bar of 10% and 69% for predicting no change", "least_change_taken_as_resolved": "17%"}}}, "atoms_in_the_cell": {"Al": 24, "Hf": 13, "O": 62}, "density_g_per_cm3": 5.807, "youngs_modulus_gpa": 149.246, "mean_coordination": 5.135, "mean_bond_length_angstrom": 1.926, "formation_energy_ev_per_atom": -3.413, "static_dielectric_constant": 12.06, "refractive_index": 1.845, "tauc_gap_ev": 5.89, "bulk_modulus_gpa": 112.778, "shear_modulus_gpa": 58.325, "electronic_dielectric_constant": 3.334, "hse06_gap_between_levels_at_gamma_ev": 5.541, "failures": [], "structure_from_the_learned_potential": {"cubic_cell_side_angstrom": 10.448, "positions_angstrom": {"Al": [[9.567, 9.403, 0.949], [5.295, 4.232, 9.82], [9.459, 5.102, 9.724], [4.192, 6.959, 0.737], [9.628, 7.432, 6.176], [1.071, 1.396, 5.348], [8.974, 10.157, 4.19], [6.795, 10.365, 0.526], [2.033, 0.658, 8.262], [8.926, 2.919, 4.238], [8.977, 5.486, 2.227], [1.122, 9.599, 3.127], [9.484, 0.588, 7.156], [9.404, 3.728, 6.865], [4.814, 2.168, 1.778], [5.49, 10.357, 3.438], [4.962, 4.928, 2.004], [7.221, 6.089, 7.883], [10.392, 7.287, 3.684], [3.759, 7.074, 7.218], [5.115, 3.76, 7.192], [4.28, 0.897, 5.994], [7.034, 6.873, 0.114], [9.096, 8.564, 8.837]], "Hf": [[1.563, 1.633, 0.61], [7.152, 1.395, 8.56], [3.646, 9.863, 0.889], [6.944, 5.686, 4.815], [1.819, 5.252, 5.985], [6.691, 8.964, 5.759], [3.77, 7.575, 3.888], [9.059, 2.268, 1.388], [1.503, 7.603, 9.317], [4.793, 9.415, 8.41], [2.063, 4.195, 9.009], [4.005, 3.279, 4.482], [1.721, 4.426, 2.29]], "O": [[4.969, 1.669, 3.525], [7.85, 9.018, 0.713], [4.02, 5.302, 0.201], [8.761, 5.049, 8.064], [5.221, 2.386, 6.051], [1.569, 2.156, 9.032], [8.639, 1.38, 3.352], [8.474, 10.379, 5.903], [8.766, 10.245, 8.556], [9.587, 3.532, 0.006], [4.937, 8.421, 10.293], [8.27, 4.09, 5.431], [9.573, 8.477, 4.8], [8.813, 2.184, 7.587], [0.195, 6.267, 5.308], [3.989, 3.778, 8.621], [2.548, 6.003, 7.984], [0.746, 4.149, 7.309], [6.31, 5.645, 9.393], [1.73, 8.062, 3.684], [6.147, 5.188, 6.726], [3.707, 4.387, 6.155], [5.624, 0.385, 1.686], [7.689, 1.408, 0.141], [5.719, 0.271, 9.625], [2.057, 4.219, 4.278], [2.989, 8.408, 8.107], [0.679, 5.758, 9.678], [3.574, 6.17, 2.518], [2.624, 7.835, 0.518], [0.393, 0.236, 4.257], [3.631, 0.482, 7.564], [6.252, 3.111, 8.565], [0.802, 0.564, 6.965], [4.294, 9.085, 2.695], [1.975, 3.685, 0.464], [2.062, 0.015, 1.985], [0.65, 2.693, 2.24], [5.733, 3.519, 1.007], [7.855, 7.133, 6.356], [8.538, 5.971, 0.589], [8.396, 6.424, 3.565], [7.714, 7.529, 8.975], [2.805, 1.646, 5.214], [10.309, 7.928, 7.698], [4.835, 9.902, 5.117], [5.869, 6.511, 1.449], [10.291, 8.459, 10.137], [8.648, 3.836, 2.712], [3.679, 3.56, 2.44], [10.153, 0.63, 0.812], [5.584, 4.633, 3.754], [5.366, 7.837, 7.286], [5.712, 7.358, 4.664], [3.054, 6.917, 5.647], [7.115, 9.697, 3.9], [2.194, 10.204, 9.778], [10.265, 2.638, 5.38], [6.251, 10.362, 7.245], [0.271, 5.877, 2.485], [3.604, 1.476, 0.69], [10.051, 8.864, 2.506]]}}, "structure_relaxed_by_dft": {"cubic_cell_side_angstrom": 10.423, "positions_angstrom": {"Al": [[9.53, 9.374, 0.95], [5.296, 4.224, 9.801], [9.437, 5.1, 9.702], [4.188, 6.941, 0.734], [9.615, 7.407, 6.167], [1.069, 1.396, 5.323], [8.95, 10.132, 4.18], [6.76, 10.322, 0.513], [2.029, 0.655, 8.231], [8.899, 2.918, 4.23], [8.949, 5.479, 2.212], [1.116, 9.569, 3.115], [9.46, 0.605, 7.136], [9.382, 3.73, 6.856], [4.81, 2.155, 1.775], [5.476, 10.315, 3.423], [4.953, 4.914, 1.999], [7.194, 6.091, 7.868], [10.333, 7.265, 3.673], [3.765, 7.036, 7.2], [5.107, 3.747, 7.178], [4.275, 0.891, 5.96], [7.012, 6.905, 0.121], [9.088, 8.547, 8.81]], "Hf": [[1.551, 1.631, 0.619], [7.13, 1.392, 8.542], [3.641, 9.839, 0.876], [6.931, 5.678, 4.805], [1.816, 5.235, 5.976], [6.691, 8.944, 5.747], [3.761, 7.553, 3.883], [9.024, 2.265, 1.392], [1.505, 7.589, 9.285], [4.777, 9.392, 8.376], [2.059, 4.177, 9.0], [3.997, 3.276, 4.465], [1.731, 4.436, 2.283]], "O": [[4.944, 1.647, 3.527], [7.812, 8.966, 0.707], [4.013, 5.277, 0.213], [8.74, 5.054, 8.045], [5.218, 2.376, 6.037], [1.569, 2.144, 9.011], [8.604, 1.379, 3.346], [8.441, 10.368, 5.89], [8.75, 10.225, 8.533], [9.552, 3.528, 0.004], [4.95, 8.393, 10.266], [8.257, 4.096, 5.42], [9.544, 8.463, 4.805], [8.788, 2.193, 7.581], [0.195, 6.244, 5.29], [3.986, 3.764, 8.609], [2.547, 5.982, 7.971], [0.736, 4.14, 7.304], [6.289, 5.655, 9.38], [1.724, 8.038, 3.677], [6.13, 5.181, 6.706], [3.7, 4.37, 6.148], [5.61, 0.385, 1.679], [7.669, 1.38, 0.139], [5.675, 0.279, 9.605], [2.052, 4.203, 4.269], [2.993, 8.376, 8.076], [0.683, 5.744, 9.664], [3.543, 6.137, 2.525], [2.629, 7.816, 0.519], [0.385, 0.237, 4.235], [3.618, 0.479, 7.525], [6.25, 3.12, 8.55], [0.798, 0.567, 6.941], [4.285, 9.057, 2.681], [1.965, 3.672, 0.47], [2.052, 0.006, 1.97], [0.636, 2.691, 2.24], [5.738, 3.505, 1.011], [7.842, 7.115, 6.342], [8.515, 5.977, 0.58], [8.396, 6.428, 3.557], [7.698, 7.529, 8.94], [2.797, 1.637, 5.19], [10.308, 7.907, 7.682], [4.82, 9.859, 5.101], [5.853, 6.503, 1.463], [10.27, 8.442, 10.119], [8.606, 3.836, 2.708], [3.674, 3.542, 2.428], [10.121, 0.622, 0.816], [5.575, 4.618, 3.748], [5.368, 7.804, 7.263], [5.706, 7.34, 4.641], [3.047, 6.895, 5.637], [7.1, 9.664, 3.878], [2.205, 10.165, 9.736], [10.232, 2.628, 5.373], [6.23, 10.336, 7.228], [0.268, 5.865, 2.472], [3.589, 1.476, 0.693], [10.013, 8.838, 2.507]]}}, "run_times": ["melt and quench on the learned potential PET-MAD-S 1.6, 6 runs (99 to 102 atoms): 6,459 to 9,044 s each on 4 vCPUs (AMD EPYC).", "r²SCAN+rVV10 relaxation in VASP, 6 runs (99 to 102 atoms): 198 to 369 s each on 16 vCPUs (AMD EPYC, Intel Xeon).", "r²SCAN response to a field in VASP, 4 runs (99 to 102 atoms): 593 to 1,551 s each on 16 vCPUs (AMD EPYC, Intel Xeon).", "r²SCAN+rVV10 force constants in VASP, 4 runs (99 to 102 atoms): 431 to 593 s each on 16 vCPUs (AMD EPYC, Intel Xeon).", "r²SCAN+rVV10 elastic constants in VASP, 6 runs (99 to 102 atoms): 603 to 1,334 s each on 16 vCPUs (AMD EPYC, Intel Xeon).", "HSE06 levels in VASP, 4 runs (99 to 102 atoms): 114 to 205 s each on 16 vCPUs (AMD EPYC).", "r²SCAN optical spectrum in VASP, 4 runs (99 to 102 atoms): 380 to 662 s each on 16 vCPUs (AMD EPYC, Intel Xeon)."]}